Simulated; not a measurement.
{"formula": "MgFe2B6", "space_group": "Immm", "property": "magnetocrystalline anisotropy and orbital moments", "method": {"name": "r²SCAN with spin–orbit coupling, in the projected form, by second variation, summed by tetrahedra", "program": "dft", "known_error": "On 20 ferromagnetic metals in our tests, given their measured structures and orders, it had the measured easy direction for 16 and the anisotropy constant within a factor of two for 10, but another order can reverse its sign. r²SCAN has no unique form for spins that can tilt. On 60 random magnets with small cells, in the DFT code but with smearing, older PAW data and coarser k-meshes, the spin–orbit part in its multicollinear form, which we trust less, differed from the projected form's by a median of 21%, and had the other sign for 6. In the projected form, second variation came within 10% of self-consistent runs for 56 of the 58 of those that had both."}, "notes": ["The anisotropy is for 0 K, and includes the dipolar energy. We haven't tested the orbital moments against measurements.", "The remaining notes are on the crystal's structure and ground state.", "r²SCAN puts the magnetic metals Cr, Fe and Co too low in energy beside many of their compounds, so one that has been made can seem unstable, most of all where that element is among its competing phases.", "r²SCAN can give a metal moments that are too large, or that the real one lacks, and can choose the wrong order."], "values": {"anisotropy_constant_MJ_per_m3": 0.039, "anisotropy_energy_meV_per_magnetic_atom": 0.0093, "easy_axis": "a", "hard_axis": "b", "direction_is_clear_of_the_k_point_error": true, "orbital_moments_μB": {"spins along a": {"Fe": 0.017}, "spins along c": {"Fe": 0.012}}}, "structure": {"cell": {"a": 2.96, "b": 6.126, "c": 8.378}, "sites": [["Mg", "2a", 0, 0, 0], ["Fe", "4j", 0.5, 0, 0.348], ["B", "4h", 0, 0.1522, 0.5], ["B", "8l", 0, 0.2441, 0.3077]], "relaxed_in": "r²SCAN", "starting_structure": "a calculated one from the Alexandria database"}, "ground_state": {"method": "r²SCAN", "program": "dft", "energy_above_hull_meV_per_atom": 63, "magnetic_order": "antiferromagnetic"}, "notes_on_the_results": {"notes": ["In the calculated order, spins are parallel out to 2.96 Å, and opposed in all of the Fe–Fe pairs at 3.78 Å and in none at 3.91 Å. The real crystal's pattern can be another.", "Spin–orbit coupling is added to the collinear state by second variation. In r²SCAN the spin moments within atomic spheres are Fe ±1.24 μB.", "The easiest direction is a. Spins along c cost 0.0093 meV per magnetic atom more, and along b, the hardest, 0.0688. The barrier between the first two is K = 0.0392 MJ/m³, to within about 0.0151 from the k-points and how they are summed.", "In meV per magnetic atom, the energy along c less that along a is made of +0.0079 from spin–orbit coupling in second variation with smearing, −0.0072 from removing the smearing and +0.0085 from the dipolar fields between the atoms (without a sample's shape). Half the change in each element's spin–orbit energy is Mg −0.0001, Fe +0.0091, B −0.0004. That splits what two elements cause together equally between them, and would add up to the first part if second order were exact. The shares leave out what removing the smearing adds, so they are at best a rough guide to which element causes the anisotropy.", "Orbital moments are means over a site's atoms, projected on orthogonalised (Löwdin) atomic orbitals, in second variation, and positive where parallel to the atom's spin.", "The dipolar part is summed over the spin density of the run without spin–orbit coupling. It leaves out each atom's field on itself, taking an atom to be all the points that lie nearest to it. With touching spheres as the atoms, it would be +0.0092 meV per magnetic atom, in place of +0.0085.", "In its projected form, r²SCAN sees the spin density only along the direction that is being tested, so a tilt of the spins away from that direction has no exchange field.", "The finest k-mesh has 2,592 points. The directions' energies are summed on it by tetrahedra, which have no smearing but converge more slowly with the k-mesh. The density, the spin and orbital moments and the elements' shares have a Gaussian smearing of 0.1 eV. The PAW data and the cutoff, of 561 eV, are the defaults of the DFT code."]}, "run_times": {"this_property": ["r²SCAN single point (18 atoms, 324 k-points, spin-polarised): 33 s on 4 vCPUs (Intel Xeon).", "NumPy and SciPy, dipolar sum over the spin density: 9 s on 4 vCPUs (Intel Xeon).", "r²SCAN single point with force-theorem magnetic anisotropy, continued from the converged state (18 atoms, 324 k-points, 2,592-point k-mesh for the non-self-consistent bands, spin-polarised): 5.0 min on 4 vCPUs (Intel Xeon).", "Together these used 23 vCPU-minutes."]}}